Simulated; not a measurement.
{"formula": "ScSbO4", "space_group": "I4_1md", "property": "spin–orbit splittings at the band edges", "method": {"name": "r²SCAN with spin–orbit coupling", "program": "dft", "known_error": "In our tests on 11 semiconductors with no atom heavier than tellurium, r²SCAN's split-off energies were typically 5% under the measured ones (in Carrier and Wei, arXiv:cond-mat/0403409), while its gaps are usually too narrow, and its spin splittings have had only one test against measurement (Sakano et al., arXiv:1205.3005)."}, "notes": ["The bands, and so the gap, were made self-consistent with spin–orbit coupling, with no atom moved.", "The remaining notes are on the crystal's structure and ground state.", "The gap in r²SCAN is typically 20 to 30% too narrow, by our tests."], "values": {"r²SCAN_gap_without_the_coupling_eV": 2.0, "r²SCAN_gap_with_the_coupling_eV": 2.0, "valence_top_at": "Γ", "conduction_bottom_at": "Γ", "valence_spin_splitting_meV": 0, "valence_spin_splitting_coefficient_α_eV_Å": "under 0.05", "conduction_spin_splitting_meV": 0, "conduction_spin_splitting_coefficient_α_eV_Å": 0.08}, "structure": {"cell": {"a": 6.675, "c": 6.382}, "sites": [["Sc", "4a", 0, 0, 0], ["Sb", "4a", 0, 0, 0.4827], ["O", "8b", 0, 0.1926, 0.7264], ["O", "8b", 0, 0.1941, 0.2566]], "relaxed_in": "r²SCAN", "starting_structure": "a calculated one from the Open Quantum Materials Database"}, "ground_state": {"method": "r²SCAN", "program": "dft", "energy_above_hull_meV_per_atom": 23, "magnetic_order": "none"}, "notes_on_the_results": {"notes": ["Without the coupling, neither edge is a threefold level that lies clear of the other bands, so no split-off energy is given.", "Spins at the valence edge: the band's two branches lie within 1 meV of each other. Near Γ they have no splitting that is linear in k, or one with a coefficient under 0.05 eV Å.", "Spins at the conduction edge: the band's two branches lie within 1 meV of each other. Near Γ they part by 2αk, with a linear coefficient α of 0.08 eV Å across [0 0 1] and next to nothing along it. The spins circle round the point at right angles to k, in Rashba's pattern. Their component along any one axis makes up at most 50% of their squared length, with each direction of k weighted by its splitting squared. Rashba's pattern makes up 100% of the spins' squared length, with the same weights.", "The remaining notes are on the crystal's structure and ground state.", "The crystal lies 23 meV per atom above another structure of this formula, one from OQMD in space group P2_1/c."]}, "run_times": {"this_property": ["r²SCAN+SOC single point with band energies (12 atoms, 4×4×4 k-mesh, with a search for the band edges over many further k-points): 11 s on 16 vCPUs (AMD EPYC)."]}}